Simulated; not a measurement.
{"formula": "LaZnFeTiO6", "space_group": "Pc", "property": "magnetic ordering temperature, exchange couplings and magnons", "method": {"name": "r²SCAN+U (U = 2.5 eV on Fe and 1.4 eV on Ti) fit to collinear orders' energies, with a classical Monte Carlo", "program": "The DFT code and UppASD 6.0.2", "known_error": "On oxides and fluorides with a U it was mostly too low, and came within a quarter of the measured ordering temperature for 7 of 9 in our first test but only 1 of 11 in a second, where it gave 0.1 to 2 times the measured one, and it was far too high for a ferromagnetic iodide."}, "notes": ["These values belong to the calculated collinear order, which may well not be the real one, and another order would have others.", "The couplings are from the energies of collinear orders, with the relaxed crystal held. 21 runs were made, in cells of up to 40 atoms. The k-meshes have 18 to 36 points.", "The model leaves out anisotropy, which can hold a collinear order against a small gain.", "The Curie–Weiss temperature is much rougher than an ordering temperature, and can have the wrong sign where couplings compete.", "A coupling's neighbours are the number of such pairs that an atom of its first site has, on average.", "With the same couplings, quantum spins S would have mean-field and Curie–Weiss temperatures (S + 1)/S times as large as these classical ones.", "With a U the couplings and magnons may still be too strong. Classical spins order too low, which can hide that in the temperature.", "The remaining notes are on the crystal's structure and ground state.", "In our tests on oxides, the gap in r²SCAN with a U missed measured ones by 0.5 eV on average, and was about as often too wide as too narrow.", "r²SCAN+U can choose the wrong magnetic order, or give one to a crystal that really has none."], "caution": "Some of these results are doubtful; see the notes after them.", "structure": {"cell": {"a": 5.349, "b": 6.135, "c": 9.103, "beta": 125.83}, "sites": [["La", "2a", 0, 0.1555, 0], ["Zn", "2a", 0.4987, 0.1451, 0.5007], ["Fe", "2a", 0.2414, 0.3099, 0.7408], ["Ti", "2a", 0.7511, 0.3116, 0.257], ["O", "2a", 0.062, 0.103, 0.3028], ["O", "2a", 0.3726, 0.4262, 0.2063], ["O", "2a", 0.4665, 0.0941, 0.7006], ["O", "2a", 0.533, 0.2306, 0.0038], ["O", "2a", 0.8448, 0.2255, 0.498], ["O", "2a", 0.95, 0.4395, 0.7909]], "relaxed_in": "r²SCAN+U (U = 2.5 eV on Fe and 1.4 eV on Ti)", "starting_structure": "a calculated one from the Alexandria database"}, "values": {"neel_temperature_K": null, "mean_field_temperature_K": null, "curie_weiss_temperature_K": -34, "model_keeps_the_order": false, "magnon_bandwidth_meV": null, "mean_spins_with_what_they_induce_μB": {"Fe": 5.0}, "chief_couplings": [{"pair": "Fe–Fe", "distance_Å": 5.12, "neighbours": 2, "spins": "opposed", "J_meV": -1.32}, {"pair": "Fe–Fe", "distance_Å": 5.12, "neighbours": 2, "spins": "opposed", "J_meV": -0.31}, {"pair": "Fe–Fe", "distance_Å": 5.35, "neighbours": 2, "spins": "parallel", "J_meV": -0.64}, {"pair": "Fe–Fe", "distance_Å": 5.94, "neighbours": 2, "spins": "opposed", "J_meV": -0.9}, {"pair": "Fe–Fe", "distance_Å": 5.94, "neighbours": 2, "spins": "opposed", "J_meV": -0.54}, {"pair": "Fe–Fe", "distance_Å": 6.14, "neighbours": 2, "spins": "parallel", "J_meV": -0.11}, {"pair": "Fe–Fe", "distance_Å": 7.38, "neighbours": 2, "spins": "parallel", "J_meV": -0.11}, {"pair": "Fe–Fe", "distance_Å": 8.14, "neighbours": 2, "spins": "parallel", "J_meV": -0.42}, {"pair": "Fe–Fe", "distance_Å": 9.1, "neighbours": 2, "spins": "parallel", "J_meV": -0.01}]}, "ground_state": {"method": "r²SCAN+U", "program": "dft", "energy_above_hull_meV_per_atom": 89, "magnetic_order": "antiferromagnetic"}, "notes_on_the_results": {"notes": ["They are fitted to E = −Σ J e·e over pairs of unit vectors, so a positive J favours parallel spins. There are 9 couplings, out to 9.1 Å, which take in those of longer bonds. The fit has no separate term for one bond within that reach, at 8.14 Å, so its coupling is either missing or taken in by others. The fit misses the energies by 0.00 meV per spin, where those energies span 6.2 meV per spin.", "All of one atom's couplings add up to: Fe +3.53 meV. In such a sum each counts as positive where it favours this order. In the model, parallel spins lie 6.1 meV per spin above this order, with the structure held.", "Cooled in UppASD, the model ends in a spiral or canted state, 0.25 meV per spin below this order. That gain is 12.4% of the cooled state's energy. In that state the Fe–Fe pairs at 5.12 Å that are opposed in this order have a mean cosine of −0.62, and the Fe–Fe pairs at 5.35 Å that are parallel in this order have a mean cosine of −0.14.", "In a classical Monte Carlo (UppASD) the cooled state orders at 7.7 K, against 16 K in mean field. Since that state isn't the collinear order that was calculated, neither of its temperatures is given as a value."]}, "run_times": {"this_property": ["r²SCAN+U single point, 20 runs (spin-polarised): from 13 s (20 atoms, 36 k-points) to 38 s (40 atoms, 24 k-points) on 16 vCPUs (AMD EPYC), summing to 8.2 min.", "r²SCAN+U single point (20 atoms, 36 k-points, spin-polarised): 27 s on 4 vCPUs (AMD EPYC).", "UppASD, classical Heisenberg Monte Carlo temperature scan with the model's ground state (2 spins and 18 couplings per cell, supercells of some thousands of spins): 14 s on 16 vCPUs (Intel Xeon).", "Together these used 2.3 vCPU-hours."]}}